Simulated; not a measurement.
{"formula": "Mg5FeRh6", "space_group": "Immm", "property": "orbital make-up of the electronic states", "method": {"name": "r²SCAN, with Löwdin's projections of the states", "program": "our DFT code", "known_error": "In our tests on 61 crystals, our DFT code and VASP agreed within 0.05 eV on a centre and 1 point on a share nine times in ten, but another choice of orbitals often changes a share by 10 to 60% of itself, and typically moves a centre by 0.1 eV, or by 0.3 for an early metal's d and 0.7 for a metal's p."}, "notes": ["Our DFT code projects the states on free atoms' orbitals, made orthogonal by Löwdin's method, and our own script averages over energy, so counts and shares are approximate.", "A shell's centre is the mean energy of the middle 80% of its filled states, over all its element's atoms, and its marks are the means around their 10% and 90% points. Its count includes its share of the bonds, so a formally empty shell has one too.", "Energies are from the Fermi level, and states are counted down to −12 eV. A shell may have gaps between its marks, so its centre is a mean and needn't be a level. Weight in a distant band can pull a mark far out, and the centre too.", "Densities of states are of both spins, and are converged to about 5%, except beside narrow peaks and in dips. Those at the Fermi level are averaged over about 0.1 eV, so beside a steep edge they take in its tail.", "The rest of the states lies in shells that aren't named, such as most elements' outer s, or in no orbital, as between the atoms. Most metals' empty p shells aren't projected on, so their neighbours' counts and shares take in part of that weight.", "The remaining notes are on the crystal's structure and ground state.", "r²SCAN puts the magnetic metals Cr, Fe and Co too low in energy beside many of their compounds, so one that has been made can seem unstable, most of all where that element is among its competing phases.", "r²SCAN can give a metal moments that are too large, or that the real one lacks, and can choose the wrong order."], "values": {"filled_shells": {"Fe 3d": {"electrons_per_atom": 6.3, "centre_eV": -3.78, "lower_mark_eV": -5.0, "upper_mark_eV": -1.4}, "Rh 4d": {"electrons_per_atom": 8.8, "centre_eV": -2.01, "lower_mark_eV": -3.7, "upper_mark_eV": -0.7}}, "states_at_the_fermi_level_per_eV_per_atom": 0.46, "mean_states_per_eV_per_atom_in_ranges_from_the_fermi_level": {"−1.5 to 0 eV": 1.27, "−0.3 to 0 eV": 0.47, "0 to 0.3 eV": 0.44, "0 to 1.5 eV": 0.39}, "shares_at_the_fermi_level_percent": {"Rh 4d": 63, "Fe 3d": 6, "the rest": 31}, "states_at_the_fermi_level_per_eV_per_atom_of_its_element": {"Fe 3d": 0.34, "Rh 4d": 0.58}}, "structure": {"cell": {"a": 4.336, "b": 6.141, "c": 13.02}, "sites": [["Mg", "2a", 0, 0, 0], ["Mg", "4i", 0, 0, 0.3302], ["Mg", "4j", 0.5, 0, 0.166], ["Fe", "2d", 0.5, 0, 0.5], ["Rh", "4h", 0, 0.2381, 0.5], ["Rh", "8l", 0, 0.256, 0.1621]], "relaxed_in": "r²SCAN", "starting_structure": "a calculated one from the Alexandria database"}, "ground_state": {"method": "r²SCAN", "program": "our DFT code", "energy_above_hull_meV_per_atom": 4, "magnetic_order": "antiferromagnetic"}, "notes_on_the_results": {"notes": ["Within 1.5 eV of the Fermi level the density of states, per eV and atom and averaged over about 0.1 eV, is highest (1.85) at −1.00 eV. Within 1.5 eV of the Fermi level it is lowest (0.27) at +1.05 eV."]}, "run_times": {"this_property": ["Our DFT code, r²SCAN single point with density of states (24 atoms, 9×9×9 k-mesh, 16×16×16 k-mesh for the density of states, spin-polarised): 11 min on 16 vCPUs (AMD EPYC)."]}}